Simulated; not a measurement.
{"material": "amorphous SiO₂/largely crystalline HfO₂ with an oxide layer of 50% Ge and 50% Mo", "family": "dipole layers between amorphous silica and largely crystalline hafnia", "design": {"dopant": "Mo", "codopant": "Ge", "share": 50}, "added_cations_1e14_per_cm2": {"Ge": 3.63, "Mo": 3.63}, "method": "Learned potentials made this structure. NEP89 quenched the two films, and PET-MAD relaxed them, and then, with every mass set to 25 u, melted the middle of the stack at 5000 K, held it at 3200 K for 4.5 ps, cooled it to 1400 K in 9 ps and then to 100 K, and relaxed it. r²SCAN at 500 eV (PAW, Γ point, dipole correction) then relaxed it for up to 12 steps, towards 0.12 eV/Å. Atoms tagged 0 stayed where the potentials put them, and those tagged 2 moved as one body. The undoped stacks' and crystalline oxides' values were calculated beforehand in the DFT code, with the same PAW files. A threshold shift is the vacuum step of a blank, which is the same stack with a layer of HfO₂, less this stack's.", "check_against_measurements": "This method missed its check: for six elements, differences between mean shifts were 0.32 V off, where 0.25 was allowed and predicting no change gives 0.44. That supports a large change's direction, and not its size. The other quantities are unchecked. No measured shift was compared for Ge. No measured shift was compared for Mo.", "limits": "There is no silicon channel, gate metal or fixed charge, and the layer was put at the interface by hand. The potentials have no explicit long-range electrostatics. PET-MAD's energies favour large dipoles more than r²SCAN's do, so it probably exaggerates differences between layers. The slab's free faces can set its gap. The melt's height is fixed by an assumed volume for each oxide, which the added thickness mostly repeats.", "note": "This is one small glass. Its step scatters from glass to glass by 0.6 to 1.2 V, depending on the layer, so only the mean of many is a prediction. A state's shares are as the DFT code divides it among the atoms, and another division would give other shares.", "zero_of_the_shifts": "The blank only adds HfO₂ to HfO₂, which should shift nothing, yet its vacuum step lies 0.26 ± 0.05 V from that of the stack with no layer, for an unknown cause. So the zero of these shifts is unsure by about that much, and those from the blank were mostly more negative than the measured ones.", "threshold_shift_of_all_cells_V": {"mean": -0.362, "standard_error": 0.067, "cells": 127, "mean_from_the_stack_with_no_layer": -0.097}, "r2SCAN": {"vacuum_step_hafnia_less_silica_eV": -0.941, "slab_gap_eV": 1.943, "highest_filled_state_shares": {"O": 0.95, "Si": 0.0, "Hf": 0.05, "Ge": 0.0, "Mo": 0.0}, "lowest_empty_state_shares": {"O": 0.34, "Si": 0.0, "Hf": 0.0, "Ge": 0.04, "Mo": 0.61}, "threshold_shift_V": -0.521, "largest_force_left_eV_per_angstrom": 0.11, "dopants": {"Ge": {"effective_coordination_number": 3.97, "oxygen_bond_angstrom": 1.749, "share_of_its_oxygens_on_Si": 0.4, "share_of_its_oxygens_on_Hf": 0.27}, "Mo": {"effective_coordination_number": 4.24, "oxygen_bond_angstrom": 1.81, "share_of_its_oxygens_on_Si": 0.18, "share_of_its_oxygens_on_Hf": 0.29}}, "Si_O_Si_bridges": 42, "oxygens_on_one_Si": 12, "O_O_bonds": 0}, "structure_from_the_learned_potentials": {"cell_angstrom": [10.5, 10.5, 30.0], "elements": "O Si O O O O O O O O O O O Si Si Si O O Si Si O O O O Si Si O Si Si O Si O Si O O O O Si O Si Si O O O Si O O O O O Si O O O O O O O Si O Si O Si O O Si Si Si Si O O O Hf O O Hf Hf O O O O O O O O O O O O Hf O O O Hf O Hf O O O O O O Hf O Hf O O Hf Hf Hf O O Hf O O O Hf Hf O O O O Hf O Hf Hf O Hf O Hf O Hf O O Hf Hf O O O Hf O O O Hf Ge Mo O O Mo Ge O Mo O O Ge O O O O O Ge O O O O Mo O O O O O O", "tags": "0110011100010000110011011111000110010011100000101001011000011110001100111112112222211121222111121121222111221121222211221121212211222112221112121111111111111111111111111111", "positions_angstrom": [[9.02, 7.674, 6.101], [10.355, 5.237, 11.204], [4.578, 9.416, 11.338], [6.569, 7.898, 8.711], [5.704, 0.952, 7.752], [2.311, 8.396, 12.461], [7.069, 7.147, 12.989], [3.212, 3.402, 11.741], [7.184, 9.766, 6.163], [5.627, 4.313, 5.535], [6.888, 3.154, 7.419], [2.631, 1.872, 9.598], [9.786, 10.264, 6.06], [10.114, 6.482, 6.439], [3.222, 9.884, 6.381], [6.782, 3.162, 5.791], [0.709, 4.306, 12.195], [2.741, 5.744, 13.08], [4.653, 4.762, 6.8], [9.652, 3.538, 6.075], [6.28, 6.264, 10.648], [0.968, 6.27, 10.589], [3.261, 10.345, 7.933], [7.32, 1.911, 14.348], [3.12, 8.749, 11.096], [2.388, 6.229, 9.781], [2.187, 9.775, 10.194], [2.222, 4.243, 12.746], [9.175, 4.836, 8.697], [6.327, 1.685, 5.301], [5.993, 0.391, 6.229], [6.9, 10.083, 10.129], [4.125, 1.18, 15.108], [0.166, 2.249, 5.934], [3.303, 5.57, 6.376], [1.968, 3.372, 14.147], [5.41, 5.811, 7.766], [2.508, 6.942, 6.793], [5.679, 1.249, 11.721], [7.623, 6.759, 11.512], [7.684, 8.85, 9.404], [2.224, 7.022, 8.385], [3.272, 8.268, 6.3], [9.987, 6.098, 8.031], [8.67, 9.215, 6.591], [1.891, 0.118, 5.76], [8.297, 7.991, 10.64], [4.352, 3.371, 7.637], [0.172, 1.266, 13.265], [10.084, 5.055, 5.629], [0.534, 0.724, 6.463], [9.871, 4.266, 10.011], [1.067, 7.062, 6.081], [1.425, 9.164, 18.88], [5.109, 2.845, 9.773], [8.748, 9.251, 8.213], [8.274, 3.358, 5.219], [9.363, 3.619, 7.659], [5.638, 2.512, 8.226], [4.57, 2.37, 14.089], [6.0, 10.174, 11.49], [3.42, 7.262, 10.493], [3.484, 3.185, 10.113], [4.597, 10.316, 5.661], [0.81, 0.624, 8.093], [6.348, 6.304, 8.966], [3.608, 7.759, 16.314], [2.231, 7.23, 13.591], [2.168, 0.381, 8.982], [7.698, 5.417, 8.961], [6.825, 9.802, 12.82], [2.97, 4.697, 9.597], [0.423, 0.07, 17.711], [7.154, 5.94, 17.687], [7.345, 8.634, 21.073], [2.03, 0.712, 24.348], [1.818, 2.531, 20.491], [0.54, 0.836, 20.882], [3.778, 7.11, 24.78], [3.778, 9.917, 24.72], [7.277, 9.919, 24.728], [7.28, 1.861, 24.778], [3.779, 4.668, 24.726], [6.937, 0.861, 17.289], [7.32, 3.334, 21.146], [3.86, 8.894, 21.026], [9.019, 4.714, 22.772], [0.361, 8.74, 21.149], [9.028, 7.436, 22.964], [9.028, 0.714, 24.35], [5.527, 9.962, 22.767], [9.478, 6.498, 18.22], [4.4, 5.796, 19.613], [5.684, 9.702, 20.433], [0.184, 3.556, 21.066], [2.029, 5.962, 24.352], [0.095, 8.947, 16.439], [9.438, 0.91, 18.74], [9.018, 9.963, 22.766], [0.27, 4.457, 16.96], [7.277, 4.67, 24.734], [5.528, 4.714, 22.771], [5.53, 0.713, 24.352], [9.291, 4.04, 14.04], [5.556, 4.278, 20.651], [6.245, 8.538, 18.75], [3.779, 1.858, 24.778], [0.28, 3.299, 23.252], [7.573, 1.978, 18.7], [2.14, 9.978, 20.633], [2.026, 4.71, 22.77], [9.184, 6.346, 15.7], [3.781, 8.548, 23.249], [2.03, 2.184, 22.96], [5.529, 7.435, 22.967], [2.026, 9.959, 22.765], [7.689, 7.277, 19.328], [0.284, 7.52, 19.491], [0.277, 9.918, 24.718], [0.28, 7.11, 24.778], [1.838, 1.28, 18.601], [7.126, 8.766, 15.605], [0.28, 8.547, 23.248], [6.725, 3.772, 12.819], [7.279, 3.304, 23.255], [9.191, 10.263, 20.603], [7.28, 7.112, 24.78], [3.78, 3.299, 23.252], [1.73, 6.086, 19.442], [8.92, 4.596, 20.678], [0.281, 1.859, 24.777], [9.028, 5.964, 24.355], [5.531, 2.186, 22.966], [9.462, 6.49, 20.599], [5.852, 9.671, 16.883], [5.53, 5.963, 24.356], [9.029, 2.187, 22.964], [0.278, 4.668, 24.723], [3.31, 1.108, 20.585], [3.944, 1.782, 18.481], [3.706, 3.519, 21.153], [2.029, 7.433, 22.963], [5.635, 2.9, 19.082], [7.278, 8.553, 23.252], [5.843, 5.656, 16.588], [9.201, 5.06, 17.061], [7.337, 0.649, 20.27], [9.182, 8.841, 19.156], [7.702, 3.728, 14.491], [10.069, 7.86, 15.176], [5.179, 0.02, 15.151], [3.124, 5.395, 18.494], [9.21, 8.711, 13.923], [8.1, 3.624, 16.402], [5.991, 2.196, 13.105], [0.409, 1.395, 16.073], [6.438, 5.03, 15.071], [2.69, 6.697, 17.179], [5.149, 7.22, 16.292], [7.002, 5.734, 20.402], [7.459, 8.607, 13.917], [3.797, 9.184, 16.977], [4.444, 4.767, 17.204], [2.646, 0.658, 14.457], [8.97, 5.849, 11.778], [1.183, 1.737, 14.502], [2.633, 3.649, 18.802], [3.784, 1.816, 16.545], [3.145, 7.776, 14.785], [0.755, 7.022, 14.192], [4.94, 0.149, 18.791], [8.728, 3.838, 18.79]]}, "structure_after_r2SCAN": {"cell_angstrom": [10.5, 10.5, 30.0], "elements": "O Si O O O O O O O O O O O Si Si Si O O Si Si O O O O Si Si O Si Si O Si O Si O O O O Si O Si Si O O O Si O O O O O Si O O O O O O O Si O Si O Si O O Si Si Si Si O O O Hf O O Hf Hf O O O O O O O O O O O O Hf O O O Hf O Hf O O O O O O Hf O Hf O O Hf Hf Hf O O Hf O O O Hf Hf O O O O Hf O Hf Hf O Hf O Hf O Hf O O Hf Hf O O O Hf O O O Hf Ge Mo O O Mo Ge O Mo O O Ge O O O O O Ge O O O O Mo O O O O O O", "tags": "0110011100010000110011011111000110010011100000101001011000011110001100111112112222211121222111121121222111221121222211221121212211222112221112121111111111111111111111111111", "positions_angstrom": [[9.02, 7.674, 6.101], [10.405, 5.235, 11.184], [4.671, 9.427, 11.347], [6.569, 7.898, 8.711], [5.704, 0.952, 7.752], [2.501, 8.371, 12.524], [7.142, 7.153, 12.957], [3.242, 3.337, 11.728], [7.184, 9.766, 6.163], [5.627, 4.313, 5.535], [6.888, 3.154, 7.419], [2.638, 1.882, 9.563], [9.786, 10.264, 6.06], [10.114, 6.482, 6.439], [3.222, 9.884, 6.381], [6.782, 3.162, 5.791], [0.758, 4.294, 12.173], [2.839, 5.678, 13.036], [4.653, 4.762, 6.8], [9.652, 3.538, 6.075], [6.29, 6.269, 10.644], [1.017, 6.282, 10.599], [3.261, 10.345, 7.933], [7.473, 2.046, 14.184], [3.21, 8.764, 11.112], [2.429, 6.246, 9.786], [2.253, 9.795, 10.228], [2.268, 4.194, 12.73], [9.175, 4.836, 8.697], [6.327, 1.685, 5.301], [5.993, 0.391, 6.229], [6.946, 10.1, 10.108], [4.346, 1.086, 15.134], [0.166, 2.249, 5.934], [3.303, 5.57, 6.376], [2.039, 3.294, 14.114], [5.41, 5.811, 7.766], [2.508, 6.942, 6.793], [5.781, 1.262, 11.698], [7.656, 6.755, 11.475], [7.692, 8.85, 9.394], [2.224, 7.022, 8.385], [3.272, 8.268, 6.3], [9.987, 6.098, 8.031], [8.67, 9.215, 6.591], [1.891, 0.118, 5.76], [8.32, 7.987, 10.608], [4.352, 3.371, 7.637], [0.405, 1.096, 13.238], [10.084, 5.055, 5.629], [0.534, 0.724, 6.463], [9.917, 4.268, 9.989], [1.067, 7.062, 6.081], [1.613, 9.05, 18.864], [5.123, 2.837, 9.769], [8.748, 9.251, 8.213], [8.274, 3.358, 5.219], [9.363, 3.619, 7.659], [5.638, 2.512, 8.226], [4.7, 2.303, 14.115], [6.095, 10.184, 11.496], [3.474, 7.288, 10.465], [3.5, 3.178, 10.1], [4.597, 10.316, 5.661], [0.81, 0.624, 8.093], [6.348, 6.304, 8.966], [3.698, 7.745, 16.398], [2.418, 7.165, 13.617], [2.168, 0.381, 8.982], [7.698, 5.417, 8.961], [6.97, 9.806, 12.793], [3.006, 4.708, 9.617], [0.682, -0.011, 17.691], [7.358, 5.849, 17.668], [7.535, 8.311, 21.078], [2.288, 0.387, 24.322], [2.058, 2.293, 20.451], [0.811, 0.569, 20.88], [4.037, 6.786, 24.753], [4.036, 9.593, 24.694], [7.535, 9.595, 24.702], [7.538, 1.536, 24.752], [4.037, 4.344, 24.699], [7.228, 0.66, 17.315], [7.58, 3.042, 21.088], [4.122, 8.613, 20.996], [9.277, 4.39, 22.746], [0.622, 8.455, 21.124], [9.286, 7.112, 22.938], [9.286, 0.39, 24.324], [5.786, 9.638, 22.74], [9.751, 6.285, 18.184], [4.674, 5.592, 19.679], [5.944, 9.459, 20.415], [0.411, 3.265, 21.023], [2.287, 5.638, 24.326], [0.263, 8.883, 16.418], [9.694, 0.711, 18.775], [9.276, 9.639, 22.74], [0.417, 4.279, 16.751], [7.535, 4.346, 24.707], [5.786, 4.39, 22.745], [5.788, 0.389, 24.325], [9.235, 4.348, 13.832], [5.814, 4.042, 20.635], [6.503, 8.362, 18.75], [4.037, 1.534, 24.752], [0.538, 2.975, 23.226], [7.806, 1.742, 18.768], [2.403, 9.679, 20.658], [2.285, 4.386, 22.743], [9.356, 6.314, 15.698], [4.039, 8.224, 23.223], [2.288, 1.859, 22.934], [5.787, 7.111, 22.94], [2.284, 9.635, 22.739], [7.924, 7.067, 19.355], [0.537, 7.323, 19.415], [0.535, 9.594, 24.691], [0.538, 6.786, 24.752], [2.036, 1.253, 18.548], [7.312, 8.644, 15.572], [0.538, 8.223, 23.222], [6.623, 3.882, 12.754], [7.537, 2.98, 23.229], [9.486, 10.028, 20.614], [7.538, 6.788, 24.754], [4.038, 2.975, 23.226], [2.023, 5.935, 19.553], [9.177, 4.338, 20.63], [0.539, 1.535, 24.751], [9.286, 5.64, 24.329], [5.789, 1.862, 22.94], [9.747, 6.219, 20.527], [6.031, 9.531, 16.88], [5.788, 5.639, 24.33], [9.287, 1.863, 22.938], [0.536, 4.344, 24.697], [3.521, 0.813, 20.497], [4.202, 1.604, 18.508], [3.984, 3.194, 21.111], [2.287, 7.109, 22.936], [5.88, 2.716, 19.037], [7.537, 8.228, 23.226], [6.021, 5.749, 16.581], [9.39, 4.941, 16.975], [7.605, 0.37, 20.31], [9.387, 8.61, 19.189], [7.713, 3.907, 14.363], [10.211, 7.815, 15.155], [5.435, -0.046, 15.156], [3.382, 5.277, 18.54], [9.365, 8.638, 13.866], [8.196, 3.67, 16.206], [6.071, 2.24, 13.06], [0.602, 1.301, 16.035], [6.524, 5.248, 14.998], [2.825, 6.71, 17.315], [5.296, 7.337, 16.519], [7.287, 5.463, 20.392], [7.609, 8.59, 13.875], [3.851, 9.244, 16.911], [4.631, 4.82, 17.152], [2.879, 0.54, 14.485], [9.012, 5.86, 11.709], [1.402, 1.598, 14.475], [2.913, 3.542, 18.798], [4.043, 1.72, 16.576], [3.39, 7.561, 14.829], [0.941, 7.001, 14.218], [5.219, -0.025, 18.779], [8.94, 3.621, 18.702]]}, "run_times": ["melt and quench of 2 cells with the learned potential PET-MAD, 64 runs (172 atoms): 2,213 to 8,244 s each on 4 vCPUs (AMD EPYC, Intel Xeon).", "r²SCAN relaxation, 128 runs (172 atoms): 115 to 1,035 s each on 16 vCPUs (AMD EPYC, Intel Xeon).", "HSE06 single point, 4 runs (172 atoms): 483 to 725 s each on 16 vCPUs (AMD EPYC, Intel Xeon)."]}